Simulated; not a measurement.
{"formula": "CaZnGe2O6", "space_group": "C2/c", "property": "elastic stiffness", "method": {"name": "r²SCAN, from the stresses under strains of about 1% with the atoms relaxed, at 0 K", "program": "dft", "known_error": "In our tests of r²SCAN on semiconductors and insulators without moments, the bulk modulus was typically 6% from the measured one (167 crystals), and the shear modulus 4%, mostly too high (57)."}, "notes": ["The constants are the independent ones, in Voigt's notation, with x along a and y in the plane of a and b.", "The first three moduli are a polycrystal's, as Hill's means of Reuss's and Voigt's bounds, and they give the sound speeds and the Debye temperature. The hydrostatic bulk modulus is a single crystal's, in the limit of zero pressure. The minimum conductivity is Cahill's estimate of what vibrations alone would carry in the same solid fully disordered, at high temperature, and isn't the crystal's.", "An elastically stable crystal can still have unstable vibrations.", "The remaining notes are on the crystal's structure and ground state.", "A crystal with this formula and space group has been made, but this one began from another, predicted structure, and needn't have the same arrangement of atoms.", "The gap in r²SCAN is typically 20 to 30% too narrow, by our tests."], "values": {"bulk_modulus_GPa": 81.6, "shear_modulus_GPa": 41.0, "young_modulus_GPa": 105, "poisson_ratio": 0.28, "elastically_stable": true, "elastic_constants_GPa": {"C11": 104, "C12": 62.8, "C13": 41.3, "C22": 110, "C23": 68.8, "C33": 213, "C44": 49.7, "C55": 39.0, "C66": 48.9, "C15": 5.1, "C25": 10.5, "C35": 20.5, "C46": 5.7}, "density_g_per_cm3": 4.32, "hydrostatic_bulk_modulus_GPa": 77.2, "bulk_modulus_bounds_GPa": [77.2, 85.9], "shear_modulus_bounds_GPa": [37.5, 44.5], "universal_anisotropy_index": 1.0, "bulk_over_shear_modulus": 1.99, "young_moduli_along_x_y_z_GPa": [67.9, 62.2, 165], "linear_compressibilities_along_x_y_z_per_TPa": [6.22, 4.34, 2.4], "longitudinal_sound_speed_km_per_s": 5.62, "transverse_sound_speed_km_per_s": 3.08, "mean_sound_speed_km_per_s": 3.44, "debye_temperature_K": 431, "minimum_lattice_thermal_conductivity_W_per_m_K": 1.2}, "structure": {"cell": {"a": 10.105, "b": 9.946, "c": 5.667, "beta": 110.44}, "sites": [["Ca", "4e", 0, 0.1075, 0.25], ["Zn", "4e", 0, 0.7719, 0.25], ["Ge", "8f", 0.1907, 0.4185, 0.2034], ["O", "8f", 0.1127, 0.2657, 0.0893], ["O", "8f", 0.1245, 0.0842, 0.6749], ["O", "8f", 0.1369, 0.459, 0.4619]], "relaxed_in": "r²SCAN", "starting_structure": "a calculated one from the Alexandria database"}, "ground_state": {"method": "r²SCAN", "program": "dft", "energy_above_hull_meV_per_atom": 35, "magnetic_order": "none"}, "notes_on_the_results": {"notes": ["The remaining notes are on the crystal's structure and ground state.", "Another structure of this formula, a measured one (COD 2014615) in space group C2/c too but with its atoms arranged differently, lies 25 meV per atom below the crystal."]}, "run_times": {"this_property": ["r²SCAN relaxation in a fixed cell for the elastic constants, 9 runs (20 atoms, 75 k-points): from 8 s (1 step) to 19 s (5 steps) on 16 vCPUs (AMD EPYC), summing to 2.3 min."]}}